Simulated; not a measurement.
{"formula": "InAsS3", "space_group": "Cmc2_1", "property": "Seebeck coefficient against doping and temperature", "of": {"carriers": "holes"}, "method": {"name": "Boltzmann equation at a constant relaxation time, on HSE06's bands with spin–orbit coupling, as our own script fitted them to its levels and r²SCAN's", "program": "The DFT code and BoltzTraP2 26.3.1", "known_error": "In our only tests with gaps over 1 eV in r²SCAN, on three oxides and TiCoSb, whose gaps reach 2.2 eV, it fell short of all 14 measured coefficients, typically by a third. Our checks add no k-points between the lines that a note describes, so a value can occasionally be off by several times what they show, above all where many bands cross near an edge, as in a supercell."}, "notes": ["Each mass is that of one parabolic band with as many holes and the same conductivity or Seebeck coefficient.", "While one sign of carrier conducts, the coefficient depends on how the relaxation time changes with energy, and not on its length. The second set of values has scattering in proportion to the density of states, which in doped crystals missed measurements by more, nearly always falling short, and sometimes had the wrong sign.", "The highest power factor is sought among the dopings of 10¹⁷ to 10²¹ per cm³ that give the coefficient the carriers' own sign, and leave the Fermi level within 0.5 eV of the gap.", "Doping only moves the Fermi level in the static crystal's bands, which is crude at 10²¹ per cm³. Phonon drag and polarons are left out, and whether the crystal can be so doped or so heated isn't calculated.", "The remaining notes are on the crystal's structure and ground state.", "The gap in r²SCAN+rVV10 is typically 20 to 30% too narrow, by our tests."], "caution": "Some of these results are doubtful; see the notes after them.", "structure": {"cell": {"a": 3.692, "b": 18.704, "c": 6.313}, "sites": [["In", "4a", 0, 0.164, 0], ["As", "4a", 0, 0.3546, 0.001], ["S", "4a", 0, 0.0803, 0.3419], ["S", "4a", 0, 0.2505, 0.6501], ["S", "4a", 0, 0.4137, 0.3225]], "relaxed_in": "r²SCAN+rVV10", "starting_structure": "a calculated one from the Alexandria database"}, "values": {"net_doping_per_cm3": [1e+18, 1e+19, 1e+20, 1e+21], "seebeck_coefficient_microvolt_per_K": {"300 K": [570, 373, 186, 62], "600 K": [664, 466, 272, 103], "900 K": [711, 514, 317, 131]}, "seebeck_coefficient_with_scattering_by_density_of_states_microvolt_per_K": {"300 K": [509, 314, 138, 42], "600 K": [609, 412, 221, 80], "900 K": [665, 469, 275, 107]}, "seebeck_coefficient_by_axis_microvolt_per_K": {"a": {"300 K": [579, 382, 195, 66], "600 K": [674, 476, 281, 106], "900 K": [717, 519, 322, 131]}, "b": {"300 K": [500, 302, 109, null], "600 K": [null, null, null, null], "900 K": [null, null, null, null]}, "c": {"300 K": [552, 355, 167, 45], "600 K": [637, 439, 245, 89], "900 K": [691, 493, 298, 126]}}, "conductivity_over_relaxation_time_1e18_per_ohm_m_s": {"300 K": [0.04, 0.4, 3.9, 32], "600 K": [0.036, 0.36, 3.5, 31], "900 K": [0.032, 0.32, 3.2, 29]}, "conductivity_over_relaxation_time_by_axis_1e18_per_ohm_m_s": {"a": {"300 K": [0.083, 0.83, 8.2, 78], "600 K": [0.08, 0.8, 7.9, 75], "900 K": [0.075, 0.75, 7.5, 70]}, "b": {"300 K": [0.0025, 0.025, 0.18, null], "600 K": [null, null, null, null], "900 K": [null, null, null, null]}, "c": {"300 K": [0.035, 0.35, 3.2, 17], "600 K": [0.026, 0.26, 2.4, 17], "900 K": [0.021, 0.21, 2.0, 16]}}, "undoped_seebeck_coefficient_microvolt_per_K": {"900 K": -272}, "undoped_seebeck_coefficient_with_scattering_by_density_of_states_microvolt_per_K": {"900 K": -692}, "undoped_seebeck_coefficient_by_axis_microvolt_per_K": {"a": {"900 K": -294}, "b": {"900 K": -856}, "c": {"900 K": 260}}, "undoped_conductivity_over_relaxation_time_1e18_per_ohm_m_s": {"900 K": 0.0012}, "undoped_conductivity_over_relaxation_time_by_axis_1e18_per_ohm_m_s": {"a": {"900 K": 0.0028}, "b": {"900 K": 0.00029}, "c": {"900 K": 0.00043}}, "undoped_carriers_of_each_sign_per_cm3": {"900 K": 1.2e+16}, "fermi_level_below_the_valence_band_top_eV": {"300 K": [-0.1, -0.04, 0.03, 0.17], "600 K": [-0.27, -0.15, -0.02, 0.16], "900 K": [-0.46, -0.28, -0.09, 0.14]}, "conductivity_mass_in_electron_masses": {"300 K": [0.7, 0.7, 0.73, 0.88], "600 K": [0.79, 0.79, 0.81, 0.92], "900 K": [0.87, 0.87, 0.88, 0.97]}, "seebeck_mass_in_electron_masses": {"300 K": [1.8, 1.8, 1.8, 2.1], "600 K": [1.9, 1.9, 1.9, 1.9], "900 K": [1.8, 1.8, 1.8, 1.7]}, "highest_power_factor_over_relaxation_time_1e10_W_per_m_K2_s": {"300 K": 14, "600 K": 37, "900 K": 53}, "doping_at_that_power_factor_per_cm3": {"300 K": 2e+20, "600 K": 5e+20, "900 K": 6e+20}, "seebeck_coefficient_at_that_power_factor_microvolt_per_K": {"300 K": 143, "600 K": 150, "900 K": 170}, "gap_of_these_bands_eV": 1.48}, "ground_state": {"method": "r²SCAN+rVV10", "program": "dft", "energy_above_hull_meV_per_atom": 40, "magnetic_order": "none"}, "notes_on_the_results": {"notes": ["The bands are r²SCAN's, corrected by a fit to HSE06's own levels at 42 k-points. Near the edges the fit misses a point that is left out of it by about 3 meV, on average.", "The bands have a gap of 1.48 eV, against a gap of 1.12 eV in r²SCAN with spin–orbit coupling.", "Within 0.3 eV of their top, the valence bands have maxima at a point near k = (0.2, 1, 0) (2 valleys) and at a point near k = (0.14, 0.99, 0.5) (2 valleys, 0.29 eV lower). Here k is in the reciprocal axes of the conventional cell. Valleys with a barrier of under 15 meV between them count as one. Where two bands cross, the interpolation can make the crossing look like a valley.", "The sums count the calculated bands' states within 1.2 eV of the band edges, with BoltzTraP2's limit on the Fermi function's argument (fd._FD_XMAX) set to 60. For the second set, our script finds the mean squared velocity at each energy in bins of 0.005 meV, on up to eight randomly shifted k-meshes.", "BoltzTraP2 interpolated the bands from 501 k-points that symmetry leaves distinct, and misses further points near the edges by about 1 meV. The crystal's lattice planes lie up to 9.4 Å apart, so each k-point near a band edge was put on a line of 16 across the zone, at right angles to those planes. As a check, the sums were repeated with lines of half as many, and with a Fourier series that is smoother from one line to the next, each time with other random shifts. That changes the given tables of Seebeck coefficients and conductivities by 1% or less, with a coefficient's size taken as at least 86 μV/K and at most 500. The values along an axis are null wherever it conducts under 2% as well as the best, since the fit's errors of a few meV can exceed the bands' own dispersion along it.", "The undoped values hang on the gap, and the coefficient above all on the assumption that electrons and holes have the same relaxation time. At 900 K they hold only for a perfect crystal, since a real one's defects can outnumber so few carriers. At 300 and 600 K so few carriers cross the gap that they aren't given.", "The values without an axis are for grains of all orientations side by side. It can conduct under 5% as well along b as it does at best, so the coefficient there is of little use, and a few carriers of the other sign can set it."]}, "run_times": {"this_property": ["r²SCAN single point, 2 runs (10 atoms): 10 s (40 k-points) and 15 s (200 k-points) on 4 vCPUs (AMD EPYC).", "r²SCAN single point with band energies, 3 runs (10 atoms, 40 k-points): from 10 s (bands at 8 k-points) to 21 s (bands at 63 k-points) on 4 vCPUs (AMD EPYC), summing to 45 s.", "r²SCAN+SOC single point with band energies, 7 runs (10 atoms, 40 k-points): from 15 s (bands at 12 k-points) to 2.1 min (bands at 117 k-points) on 16 vCPUs, summing to 6.0 min.", "Gaussian-process model of a hybrid's correction to the bands, 3 runs: 1 to 2 s each on 4 vCPUs (AMD EPYC), summing to 5 s.", "HSE06+SOC single point with band energies, 2 runs (10 atoms, 36 k-points, light settings): 2.7 min (bands at 12 k-points) and 4.4 min (bands at 18 k-points) on 16 vCPUs (AMD EPYC).", "BoltzTraP2, band interpolation and Boltzmann transport, 3 runs (10 atoms, 16 bands): from 21 s (360 irreducible k-points) to 27 s (501 irreducible k-points) on 4 vCPUs (AMD EPYC), summing to 73 s.", "BoltzTraP2, band interpolation and search for valleys (10 atoms, 16 bands, 272 irreducible k-points): 4 s on 4 vCPUs (AMD EPYC).", "Together these used 3.7 vCPU-hours."]}}